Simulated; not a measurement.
{"material": "amorphous SiO₂/largely crystalline HfO₂ with an oxide layer of 50% Ca and 50% Sr", "family": "dipole layers between amorphous silica and largely crystalline hafnia", "design": {"dopant": "Sr", "codopant": "Ca", "share": 50}, "added_cations_1e14_per_cm2": {"Ca": 3.63, "Sr": 3.63}, "method": "Learned potentials made this structure. NEP89 quenched the two films, and PET-MAD relaxed them, and then, with every mass set to 25 u, melted the middle of the stack at 5000 K, held it at 3200 K for 4.5 ps, cooled it to 1400 K in 9 ps and then to 100 K, and relaxed it. r²SCAN at 500 eV (PAW, Γ point, dipole correction) then relaxed it for up to 12 steps, towards 0.12 eV/Å. Atoms tagged 0 stayed where the potentials put them, and those tagged 2 moved as one body. The undoped stacks' and crystalline oxides' values were calculated beforehand in the DFT code, with the same PAW files. A threshold shift is the vacuum step of a blank, which is the same stack with a layer of HfO₂, less this stack's.", "check_against_measurements": "This method missed its check: for six elements, differences between mean shifts were 0.32 V off, where 0.25 was allowed and predicting no change gives 0.44. That supports a large change's direction, and not its size. The other quantities are unchecked. No measured shift was compared for Ca. Measured with Sr alone, in other stacks: the most negative of five caps of unknown dose (Kirsch et al., Applied Physics Letters, 2008), whose shifts were 0.25 to 0.6 V in size (Sivasubramani et al., VLSI Symposium 2007).", "limits": "There is no silicon channel, gate metal or fixed charge, and the layer was put at the interface by hand. The potentials have no explicit long-range electrostatics. PET-MAD's energies favour large dipoles more than r²SCAN's do, so it probably exaggerates differences between layers. The slab's free faces can set its gap. The melt's height is fixed by an assumed volume for each oxide, which the added thickness mostly repeats.", "note": "This is one small glass. Its step scatters from glass to glass by 0.6 to 1.2 V, depending on the layer, so only the mean of many is a prediction. A state's shares are as the DFT code divides it among the atoms, and another division would give other shares.", "zero_of_the_shifts": "The blank only adds HfO₂ to HfO₂, which should shift nothing, yet its vacuum step lies 0.26 ± 0.05 V from that of the stack with no layer, for an unknown cause. So the zero of these shifts is unsure by about that much, and those from the blank were mostly more negative than the measured ones.", "threshold_shift_of_all_cells_V": {"mean": -1.178, "standard_error": 0.075, "cells": 127, "mean_from_the_stack_with_no_layer": -0.917}, "r2SCAN": {"vacuum_step_hafnia_less_silica_eV": 1.274, "slab_gap_eV": 3.043, "highest_filled_state_shares": {"O": 0.93, "Si": 0.0, "Hf": 0.03, "Ca": 0.01, "Sr": 0.02}, "lowest_empty_state_shares": {"O": 0.7, "Si": 0.27, "Hf": 0.0, "Ca": 0.0, "Sr": 0.03}, "threshold_shift_V": -2.964, "largest_force_left_eV_per_angstrom": 0.687, "dopants": {"Ca": {"effective_coordination_number": 5.01, "oxygen_bond_angstrom": 2.306, "share_of_its_oxygens_on_Si": 0.37, "share_of_its_oxygens_on_Hf": 0.68}, "Sr": {"effective_coordination_number": 5.17, "oxygen_bond_angstrom": 2.537, "share_of_its_oxygens_on_Si": 0.62, "share_of_its_oxygens_on_Hf": 0.38}}, "Si_O_Si_bridges": 44, "oxygens_on_one_Si": 8, "O_O_bonds": 0}, "structure_from_the_learned_potentials": {"cell_angstrom": [10.5, 10.5, 29.0], "elements": "O O O O O O O O O Si O O Si Si O Si Si Si O O O O O O O Si O O O O O Si O O O O O O O O O O Si Si Si O Si O O O Si O O O Si Si O O Si Si Si O Si O Si Si O O Si O Si Si O Hf O O O O O O O Hf Hf O O O Hf Hf O Hf O O O Hf Hf O Hf O O O Hf O O O O O O Hf O O O O Hf O O Hf O Hf Hf O O O O Hf O Hf O O O O O Hf O Hf Hf O Hf Hf O Hf O Hf O O O O Ca Ca O Ca O Sr Sr O Sr Ca O O Sr O", "tags": "1001000100101011101011011101100011011110001100100000001011101111101100002221211212211121211222111111121212112122211111221221121112222212212221221111111111111111", "positions_angstrom": [[4.372, 3.015, 8.844], [7.977, 2.748, 6.982], [0.426, 9.484, 7.564], [2.7, 10.396, 11.917], [2.584, 2.646, 5.854], [4.185, 0.449, 6.316], [9.515, 9.741, 5.378], [1.52, 5.851, 9.927], [2.039, 4.202, 7.881], [7.746, 1.691, 8.177], [0.405, 0.899, 10.743], [6.371, 1.012, 7.721], [3.268, 1.842, 9.18], [0.568, 9.525, 5.938], [6.288, 4.353, 13.435], [5.09, 4.396, 9.419], [1.532, 6.516, 11.441], [9.56, 9.828, 8.352], [6.441, 10.42, 10.436], [1.297, 8.131, 5.44], [8.611, 5.763, 10.38], [4.11, 0.603, 9.686], [8.597, 4.931, 5.74], [9.572, 4.801, 12.738], [7.472, 2.242, 9.694], [2.672, 4.778, 13.688], [0.085, 3.268, 6.352], [1.239, 4.412, 14.472], [8.054, 7.072, 12.725], [8.351, 9.051, 7.596], [9.152, 0.88, 8.182], [5.559, 10.349, 6.974], [3.765, 3.596, 13.206], [0.004, 6.947, 11.778], [2.138, 6.81, 7.616], [2.414, 2.273, 10.509], [9.474, 9.496, 9.96], [5.947, 2.105, 11.998], [1.992, 5.19, 12.223], [9.245, 4.48, 8.324], [2.243, 1.184, 8.007], [7.773, 6.522, 7.692], [9.041, 6.178, 11.92], [3.515, 8.97, 12.033], [9.147, 3.828, 6.816], [1.614, 5.299, 5.558], [5.268, 3.614, 12.485], [8.038, 7.598, 5.355], [1.598, 0.23, 5.605], [6.657, 4.666, 8.951], [1.607, 3.85, 6.362], [4.051, 5.562, 8.874], [10.165, 6.702, 6.72], [6.602, 9.758, 5.834], [6.994, 1.342, 10.991], [1.216, 6.734, 6.281], [3.399, 5.986, 14.427], [4.345, 8.866, 13.374], [5.087, 9.847, 9.736], [2.69, 1.112, 6.437], [10.081, 4.558, 14.381], [2.411, 7.786, 11.787], [9.694, 10.434, 11.316], [4.461, 8.745, 10.707], [1.78, 1.182, 11.647], [8.066, 5.465, 8.872], [5.063, 4.378, 11.033], [8.411, 0.944, 11.683], [8.619, 6.443, 6.319], [5.19, 9.317, 8.205], [2.451, 5.576, 8.629], [8.099, 9.102, 5.985], [5.537, 3.928, 21.828], [4.068, 7.428, 23.215], [2.772, 2.181, 23.59], [4.276, 5.629, 19.827], [5.214, 9.178, 23.641], [7.177, 5.67, 19.857], [6.93, 9.193, 19.999], [8.067, 3.929, 21.638], [4.287, 7.131, 17.854], [6.654, 5.678, 22.119], [1.403, 2.181, 22.115], [1.633, 2.155, 20.059], [6.855, 0.296, 17.952], [9.639, 0.748, 17.759], [1.404, 9.18, 22.113], [0.34, 2.271, 18.523], [10.465, 2.178, 23.642], [3.029, 0.409, 19.487], [6.524, 5.791, 16.141], [2.773, 9.182, 23.588], [2.771, 5.684, 23.589], [4.067, 0.428, 23.218], [8.143, 3.734, 19.515], [6.937, 3.814, 17.929], [3.067, 3.913, 19.462], [5.034, 8.933, 16.174], [5.841, 2.007, 16.025], [7.812, 8.42, 15.209], [5.472, 9.22, 18.074], [2.818, 7.43, 21.631], [1.634, 9.19, 19.936], [5.212, 5.677, 23.641], [1.628, 0.542, 17.983], [8.022, 5.681, 23.594], [6.854, 2.115, 19.884], [5.543, 2.105, 18.004], [0.287, 3.93, 21.829], [9.439, 9.224, 19.371], [0.288, 7.43, 21.828], [10.466, 9.18, 23.641], [9.318, 7.429, 23.221], [9.369, 7.005, 18.007], [9.389, 3.213, 14.885], [5.589, 5.588, 18.249], [9.661, 3.979, 18.275], [0.464, 9.384, 17.927], [4.066, 3.927, 23.219], [8.068, 0.429, 21.636], [9.384, 2.094, 19.948], [8.024, 2.181, 23.595], [8.069, 7.428, 21.636], [8.084, 6.956, 16.412], [1.674, 5.708, 19.909], [6.655, 2.18, 22.12], [4.144, 9.104, 19.618], [4.126, 2.179, 19.66], [4.447, 3.98, 17.868], [2.817, 0.43, 21.632], [5.539, 0.43, 21.828], [9.32, 0.428, 23.219], [0.289, 0.429, 21.824], [1.403, 5.681, 22.115], [2.949, 7.381, 19.468], [5.214, 2.178, 23.645], [6.655, 9.179, 22.118], [8.254, 0.434, 19.4], [5.541, 7.428, 21.827], [9.317, 3.929, 23.222], [8.023, 9.182, 23.593], [8.185, 7.625, 19.558], [2.815, 3.93, 21.634], [10.465, 5.68, 23.643], [6.877, 7.572, 18.01], [9.606, 5.901, 15.222], [3.177, 7.78, 15.953], [7.135, 3.669, 15.518], [10.116, 9.85, 12.723], [0.623, 5.597, 17.805], [0.328, 9.254, 15.911], [5.835, 6.798, 13.901], [0.158, 1.036, 14.859], [1.725, 7.693, 17.79], [5.998, 10.454, 14.827], [9.759, 8.196, 14.094], [1.755, 3.643, 17.937], [1.246, 2.019, 12.871], [0.152, 3.478, 10.917], [4.314, 0.437, 17.888]]}, "structure_after_r2SCAN": {"cell_angstrom": [10.5, 10.5, 29.0], "elements": "O O O O O O O O O Si O O Si Si O Si Si Si O O O O O O O Si O O O O O Si O O O O O O O O O O Si Si Si O Si O O O Si O O O Si Si O O Si Si Si O Si O Si Si O O Si O Si Si O Hf O O O O O O O Hf Hf O O O Hf Hf O Hf O O O Hf Hf O Hf O O O Hf O O O O O O Hf O O O O Hf O O Hf O Hf Hf O O O O Hf O Hf O O O O O Hf O Hf Hf O Hf Hf O Hf O Hf O O O O Ca Ca O Ca O Sr Sr O Sr Ca O O Sr O", "tags": "1001000100101011101011011101100011011110001100100000001011101111101100002221211212211121211222111111121212112122211111221221121112222212212221221111111111111111", "positions_angstrom": [[4.39, 3.01, 8.677], [7.977, 2.748, 6.982], [0.426, 9.484, 7.564], [2.746, 10.385, 11.816], [2.584, 2.646, 5.854], [4.185, 0.449, 6.316], [9.515, 9.741, 5.378], [1.435, 5.697, 9.872], [2.039, 4.202, 7.881], [7.746, 1.691, 8.177], [0.48, 0.787, 10.58], [6.371, 1.012, 7.721], [3.323, 1.845, 9.128], [0.568, 9.525, 5.938], [6.408, 4.324, 13.162], [5.084, 4.363, 9.35], [1.544, 6.436, 11.345], [9.56, 9.828, 8.352], [6.56, 10.394, 10.325], [1.297, 8.131, 5.44], [8.609, 5.756, 10.364], [4.201, 0.639, 9.652], [8.597, 4.931, 5.74], [9.683, 4.57, 12.555], [7.517, 2.267, 9.676], [2.835, 4.66, 13.609], [0.085, 3.268, 6.352], [1.435, 4.135, 14.295], [8.116, 6.868, 12.821], [8.351, 9.051, 7.596], [9.152, 0.88, 8.182], [5.559, 10.349, 6.974], [3.868, 3.45, 13.12], [0.032, 6.799, 11.795], [2.138, 6.81, 7.616], [2.444, 2.283, 10.416], [9.468, 9.43, 9.928], [5.996, 2.009, 11.907], [2.212, 5.245, 12.17], [9.245, 4.48, 8.324], [2.243, 1.184, 8.007], [7.773, 6.522, 7.692], [9.071, 6.016, 11.944], [3.411, 8.882, 11.911], [9.147, 3.828, 6.816], [1.614, 5.299, 5.558], [5.333, 3.503, 12.369], [8.038, 7.598, 5.355], [1.598, 0.23, 5.605], [6.657, 4.666, 8.951], [1.607, 3.85, 6.362], [4.051, 5.562, 8.874], [10.165, 6.702, 6.72], [6.602, 9.758, 5.834], [7.08, 1.302, 10.947], [1.216, 6.734, 6.281], [3.526, 5.832, 14.411], [3.952, 8.49, 13.33], [5.146, 9.859, 9.736], [2.69, 1.112, 6.437], [10.3, 4.257, 14.153], [2.273, 7.85, 11.309], [9.773, 10.381, 11.257], [4.578, 8.771, 10.745], [1.816, 1.152, 11.514], [8.066, 5.465, 8.872], [4.995, 4.232, 10.931], [8.516, 0.926, 11.601], [8.619, 6.443, 6.319], [5.19, 9.317, 8.205], [2.451, 5.576, 8.629], [8.099, 9.102, 5.985], [5.903, 3.626, 21.344], [4.434, 7.126, 22.731], [3.138, 1.88, 23.106], [4.627, 5.368, 19.334], [5.58, 8.876, 23.157], [7.536, 5.378, 19.392], [7.3, 8.927, 19.505], [8.433, 3.628, 21.154], [4.728, 7.004, 17.433], [7.02, 5.376, 21.635], [1.769, 1.879, 21.631], [2.01, 1.885, 19.582], [7.269, -0.017, 17.395], [10.032, 0.478, 17.208], [1.771, 8.878, 21.629], [0.707, 1.998, 18.08], [10.832, 1.876, 23.158], [3.424, 0.138, 19.031], [6.84, 5.633, 15.745], [3.139, 8.881, 23.104], [3.137, 5.382, 23.105], [4.434, 0.126, 22.734], [8.51, 3.458, 19.041], [7.3, 3.571, 17.464], [3.416, 3.646, 18.977], [5.679, 8.638, 15.646], [6.172, 1.816, 15.604], [8.732, 8.417, 15.209], [5.847, 8.872, 17.659], [3.184, 7.128, 21.147], [1.974, 8.922, 19.433], [5.578, 5.376, 23.157], [2.017, 0.275, 17.538], [8.388, 5.379, 23.11], [7.219, 1.806, 19.365], [5.888, 1.856, 17.565], [0.653, 3.629, 21.345], [9.801, 8.96, 18.88], [0.654, 7.128, 21.344], [10.832, 8.878, 23.157], [9.684, 7.128, 22.737], [9.781, 6.674, 17.605], [9.587, 2.937, 14.66], [5.967, 5.342, 17.791], [10.058, 3.727, 17.863], [0.904, 9.081, 17.56], [4.432, 3.625, 22.735], [8.434, 0.128, 21.152], [9.737, 1.784, 19.458], [8.39, 1.88, 23.112], [8.435, 7.127, 21.152], [8.499, 6.714, 16.048], [2.046, 5.391, 19.407], [7.021, 1.878, 21.637], [4.501, 8.836, 19.219], [4.491, 1.905, 19.17], [4.815, 3.726, 17.4], [3.183, 0.128, 21.148], [5.906, 0.128, 21.345], [9.686, 0.126, 22.735], [0.655, 0.128, 21.341], [1.769, 5.379, 21.631], [3.343, 7.086, 19.01], [5.58, 1.877, 23.161], [7.022, 8.877, 21.634], [8.61, 0.149, 18.906], [5.908, 7.127, 21.344], [9.684, 3.627, 22.738], [8.389, 8.88, 23.11], [8.592, 7.34, 19.125], [3.181, 3.628, 21.15], [10.831, 5.378, 23.159], [7.29, 7.276, 17.624], [9.945, 5.648, 14.938], [3.416, 7.971, 15.521], [7.359, 3.528, 15.111], [10.21, 9.787, 12.641], [1.049, 5.292, 17.251], [1.174, 9.038, 15.494], [5.83, 6.732, 13.824], [0.646, 0.878, 14.817], [2.104, 7.389, 17.371], [7.125, 10.31, 14.953], [10.455, 8.024, 13.94], [2.131, 3.315, 17.427], [1.221, 1.993, 12.686], [0.079, 3.334, 10.693], [4.72, 0.102, 17.434]]}, "run_times": ["melt and quench of 2 cells with the learned potential PET-MAD, 64 runs (160 atoms): 1,929 to 5,325 s each on 4 vCPUs (AMD EPYC, Intel Xeon).", "r²SCAN relaxation, 127 runs (160 atoms): 106 to 887 s each on 16 vCPUs (AMD EPYC, Intel Xeon).", "HSE06 single point, 4 runs (160 atoms): 398 to 723 s each on 16 vCPUs (AMD EPYC, Intel Xeon)."]}